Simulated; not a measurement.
{"material": "amorphous SiO₂/largely crystalline HfO₂ with an oxide layer of 50% Ca and 50% Sc", "family": "dipole layers between amorphous silica and largely crystalline hafnia", "design": {"dopant": "Sc", "codopant": "Ca", "share": 50}, "added_cations_1e14_per_cm2": {"Ca": 3.63, "Sc": 3.63}, "method": "Learned potentials made this structure. NEP89 quenched the two films, and PET-MAD relaxed them, and then, with every mass set to 25 u, melted the middle of the stack at 5000 K, held it at 3200 K for 4.5 ps, cooled it to 1400 K in 9 ps and then to 100 K, and relaxed it. r²SCAN at 500 eV (PAW, Γ point, dipole correction) then relaxed it for up to 12 steps, towards 0.12 eV/Å. Atoms tagged 0 stayed where the potentials put them, and those tagged 2 moved as one body. The undoped stacks' and crystalline oxides' values were calculated beforehand in the DFT code, with the same PAW files. A threshold shift is the vacuum step of a blank, which is the same stack with a layer of HfO₂, less this stack's.", "check_against_measurements": "This method missed its check: for six elements, differences between mean shifts were 0.32 V off, where 0.25 was allowed and predicting no change gives 0.44. That supports a large change's direction, and not its size. The other quantities are unchecked. No measured shift was compared for Ca. Measured with Sc alone, in other stacks: −0.05 V for a whole film of its oxide, with fixed charge taken out (Adachi et al., ECS Transactions 11(4), 157, 2007).", "limits": "There is no silicon channel, gate metal or fixed charge, and the layer was put at the interface by hand. The potentials have no explicit long-range electrostatics. PET-MAD's energies favour large dipoles more than r²SCAN's do, so it probably exaggerates differences between layers. The slab's free faces can set its gap. The melt's height is fixed by an assumed volume for each oxide, which the added thickness mostly repeats.", "note": "This is one small glass. Its step scatters from glass to glass by 0.6 to 1.2 V, depending on the layer, so only the mean of many is a prediction. A state's shares are as the DFT code divides it among the atoms, and another division would give other shares.", "zero_of_the_shifts": "The blank only adds HfO₂ to HfO₂, which should shift nothing, yet its vacuum step lies 0.26 ± 0.05 V from that of the stack with no layer, for an unknown cause. So the zero of these shifts is unsure by about that much, and those from the blank were mostly more negative than the measured ones.", "threshold_shift_of_all_cells_V": {"mean": -0.496, "standard_error": 0.076, "cells": 128, "mean_from_the_stack_with_no_layer": -0.231}, "r2SCAN": {"vacuum_step_hafnia_less_silica_eV": -0.926, "slab_gap_eV": 4.23, "highest_filled_state_shares": {"O": 0.93, "Si": 0.05, "Hf": 0.0, "Ca": 0.01, "Sc": 0.01}, "lowest_empty_state_shares": {"O": 0.39, "Si": 0.0, "Hf": 0.6, "Ca": 0.0, "Sc": 0.01}, "threshold_shift_V": -0.08, "largest_force_left_eV_per_angstrom": 0.106, "dopants": {"Ca": {"effective_coordination_number": 5.77, "oxygen_bond_angstrom": 2.354, "share_of_its_oxygens_on_Si": 0.42, "share_of_its_oxygens_on_Hf": 0.75}, "Sc": {"effective_coordination_number": 4.73, "oxygen_bond_angstrom": 2.073, "share_of_its_oxygens_on_Si": 0.6, "share_of_its_oxygens_on_Hf": 0.53}}, "Si_O_Si_bridges": 41, "oxygens_on_one_Si": 14, "O_O_bonds": 0}, "structure_from_the_learned_potentials": {"cell_angstrom": [10.5, 10.5, 29.0], "elements": "O Si O Si O O O O O O Si O Si O O O O Si O Si O O O Si O O Si O O O O Si Si Si O O Si O Si O O O O O O O Si Si Si O Si O Si Si O Si O O O O Si O Si Si O O O O O O Si O O Hf O O Hf Hf Hf Hf O Hf O O Hf O Hf Hf Hf Hf O Hf O O O Hf O O Hf Hf O O O O O O O O O O O Hf Hf O O O O O Hf O Hf Hf O Hf Hf O O O Hf O O O O O O O Hf O O O O O O O Ca O O O O Sc O Ca Ca Sc Sc O Sc O Ca O O O", "tags": "011100111010010010100100011001100000111000110001110100000111101111111011211212222112122221111221122112222122121211212221211211122221121111121211111111111111111111", "positions_angstrom": [[3.092, 1.121, 7.782], [10.083, 9.993, 10.041], [6.849, 4.647, 11.98], [7.672, 8.824, 11.275], [2.183, 6.984, 5.991], [3.866, 6.94, 8.032], [1.798, 2.513, 9.622], [9.892, 8.667, 9.087], [5.084, 0.848, 16.125], [9.058, 6.115, 8.7], [0.688, 1.368, 14.432], [5.565, 9.463, 7.624], [1.804, 0.98, 8.748], [0.083, 6.656, 10.799], [3.583, 2.873, 5.968], [0.832, 9.074, 6.629], [9.054, 3.38, 10.848], [8.568, 6.41, 7.19], [1.228, 10.394, 9.916], [7.041, 9.083, 8.185], [3.903, 4.361, 8.265], [10.321, 6.42, 13.411], [1.005, 6.893, 8.303], [4.42, 4.039, 6.751], [9.868, 6.897, 6.3], [9.324, 9.315, 11.371], [6.23, 8.334, 15.184], [9.535, 0.22, 5.621], [8.294, 2.97, 8.251], [10.032, 2.484, 14.81], [7.43, 7.17, 11.376], [8.001, 0.454, 6.154], [0.483, 0.132, 6.356], [3.167, 1.306, 6.177], [6.786, 10.088, 5.416], [8.024, 4.979, 6.567], [2.229, 3.711, 10.732], [5.209, 6.381, 12.667], [7.66, 3.251, 11.715], [7.524, 7.674, 7.432], [7.779, 2.079, 5.976], [0.487, 0.898, 7.803], [7.126, 9.073, 9.756], [1.17, 4.472, 11.801], [7.997, 10.326, 7.683], [5.934, 3.531, 6.958], [3.774, 6.914, 6.387], [8.462, 2.29, 9.717], [3.109, 2.171, 13.109], [1.492, 1.904, 13.144], [7.532, 3.424, 6.899], [2.351, 8.72, 14.739], [3.947, 5.738, 9.138], [5.308, 9.598, 6.027], [4.627, 8.132, 5.675], [0.841, 7.464, 6.779], [4.285, 0.281, 5.609], [9.272, 0.893, 9.806], [6.839, 9.661, 12.279], [10.404, 10.451, 14.22], [8.404, 2.72, 14.714], [4.343, 5.45, 5.923], [10.243, 7.067, 9.311], [6.196, 6.111, 11.42], [7.016, 2.237, 10.576], [1.999, 7.114, 12.545], [3.326, 2.888, 11.654], [5.328, 5.99, 10.027], [7.449, 9.365, 15.021], [1.712, 0.873, 5.544], [0.794, 6.05, 12.138], [4.942, 8.916, 14.311], [3.672, 3.098, 21.577], [3.481, 10.306, 15.494], [3.832, 0.786, 13.563], [8.873, 8.345, 23.532], [0.845, 8.346, 17.523], [10.17, 3.094, 23.16], [2.258, 8.346, 22.059], [4.922, 3.094, 23.161], [6.393, 10.094, 21.77], [6.47, 8.488, 18.371], [4.874, 8.113, 19.459], [8.922, 6.593, 21.574], [9.175, 10.144, 19.372], [8.873, 1.347, 23.532], [10.17, 6.593, 23.159], [10.171, 10.093, 23.161], [7.507, 1.344, 22.056], [3.432, 4.309, 15.784], [5.446, 10.416, 18.685], [3.755, 3.257, 19.438], [5.478, 4.424, 16.317], [8.922, 10.093, 21.574], [3.624, 8.347, 23.535], [6.486, 1.278, 17.529], [2.433, 8.396, 19.976], [3.623, 4.851, 23.536], [2.257, 4.847, 22.06], [3.51, 6.664, 19.493], [3.679, 3.256, 14.186], [0.814, 4.844, 23.582], [3.623, 1.347, 23.534], [8.873, 4.846, 23.532], [1.145, 6.596, 21.771], [1.506, 4.842, 15.892], [8.924, 3.094, 21.573], [6.066, 8.343, 23.58], [2.701, 9.807, 17.514], [6.395, 3.094, 21.771], [4.846, 5.107, 19.215], [4.921, 10.093, 23.161], [1.228, 5.02, 17.832], [7.156, 6.546, 17.953], [6.066, 1.344, 23.582], [7.95, 4.245, 14.972], [1.144, 3.094, 21.772], [1.144, 10.096, 21.772], [7.508, 4.844, 22.056], [7.705, 1.257, 19.867], [2.257, 1.345, 22.06], [6.494, 4.628, 18.126], [7.814, 10.079, 17.699], [7.507, 8.345, 22.057], [3.647, 9.959, 19.372], [2.33, 4.887, 19.866], [5.402, 2.674, 18.58], [3.672, 10.095, 21.576], [4.921, 6.593, 23.16], [6.394, 6.594, 21.769], [3.673, 6.597, 21.576], [7.786, 4.633, 19.858], [10.219, 8.245, 15.708], [0.815, 8.344, 23.584], [10.348, 8.482, 19.201], [2.845, 1.365, 19.723], [8.933, 2.87, 19.466], [5.526, 8.383, 16.628], [10.265, 1.285, 19.598], [0.815, 1.343, 23.584], [2.826, 3.474, 17.654], [6.066, 4.843, 23.582], [7.768, 8.522, 19.932], [10.484, 3.627, 18.424], [6.232, 0.506, 13.774], [7.786, 2.457, 13.152], [2.812, 5.189, 10.185], [7.759, 2.995, 17.772], [10.387, 10.249, 17.403], [0.595, 8.412, 13.903], [1.849, 1.156, 15.586], [8.989, 6.624, 19.371], [1.249, 1.516, 17.897], [3.674, 7.4, 13.628], [9.061, 10.095, 15.87], [6.916, 6.878, 14.887], [6.033, 5.243, 14.445], [4.043, 5.983, 14.909], [9.306, 6.078, 15.42], [7.774, 1.479, 15.572], [2.391, 6.806, 17.837], [10.324, 6.415, 17.554]]}, "structure_after_r2SCAN": {"cell_angstrom": [10.5, 10.5, 29.0], "elements": "O Si O Si O O O O O O Si O Si O O O O Si O Si O O O Si O O Si O O O O Si Si Si O O Si O Si O O O O O O O Si Si Si O Si O Si Si O Si O O O O Si O Si Si O O O O O O Si O O Hf O O Hf Hf Hf Hf O Hf O O Hf O Hf Hf Hf Hf O Hf O O O Hf O O Hf Hf O O O O O O O O O O O Hf Hf O O O O O Hf O Hf Hf O Hf Hf O O O Hf O O O O O O O Hf O O O O O O O Ca O O O O Sc O Ca Ca Sc Sc O Sc O Ca O O O", "tags": "011100111010010010100100011001100000111000110001110100000111101111111011211212222112122221111221122112222122121211212221211211122221121111121211111111111111111111", "positions_angstrom": [[3.092, 1.121, 7.782], [10.102, 9.979, 10.027], [6.802, 4.627, 11.874], [7.704, 8.808, 11.263], [2.183, 6.984, 5.991], [3.866, 6.94, 8.032], [1.75, 2.522, 9.562], [9.9, 8.676, 9.049], [4.949, 0.801, 15.965], [9.058, 6.115, 8.7], [0.545, 1.31, 14.27], [5.565, 9.463, 7.624], [1.804, 0.98, 8.748], [0.011, 6.625, 10.762], [3.583, 2.873, 5.968], [0.832, 9.074, 6.629], [9.023, 3.335, 10.842], [8.568, 6.41, 7.19], [1.246, 10.384, 9.905], [7.041, 9.083, 8.185], [3.903, 4.361, 8.265], [10.222, 6.379, 13.328], [1.005, 6.893, 8.303], [4.42, 4.039, 6.751], [9.868, 6.897, 6.3], [9.369, 9.264, 11.351], [6.064, 8.287, 15.04], [9.535, 0.22, 5.621], [8.294, 2.97, 8.251], [9.902, 2.431, 14.676], [7.424, 7.162, 11.381], [8.001, 0.454, 6.154], [0.483, 0.132, 6.356], [3.167, 1.306, 6.177], [6.786, 10.088, 5.416], [8.024, 4.979, 6.567], [2.191, 3.705, 10.675], [5.144, 6.349, 12.574], [7.588, 3.222, 11.638], [7.524, 7.674, 7.432], [7.779, 2.079, 5.976], [0.487, 0.898, 7.803], [7.147, 9.052, 9.749], [1.112, 4.435, 11.73], [7.997, 10.326, 7.683], [5.934, 3.531, 6.958], [3.774, 6.914, 6.387], [8.458, 2.257, 9.697], [2.968, 2.101, 12.99], [1.352, 1.827, 12.969], [7.532, 3.424, 6.899], [2.247, 8.704, 14.55], [3.947, 5.738, 9.138], [5.308, 9.598, 6.027], [4.627, 8.132, 5.675], [0.841, 7.464, 6.779], [4.285, 0.281, 5.609], [9.275, 0.869, 9.798], [6.913, 9.695, 12.247], [10.253, 10.404, 14.065], [8.274, 2.684, 14.615], [4.343, 5.45, 5.923], [10.231, 7.076, 9.288], [6.182, 6.111, 11.374], [6.978, 2.212, 10.481], [1.899, 7.077, 12.429], [3.273, 2.839, 11.564], [5.351, 6.003, 9.964], [7.291, 9.307, 14.935], [1.712, 0.873, 5.544], [0.71, 6.0, 12.081], [4.851, 8.881, 14.086], [3.394, 3.066, 21.378], [3.338, 10.251, 15.363], [3.701, 0.728, 13.433], [8.595, 8.313, 23.333], [0.658, 8.313, 17.425], [9.892, 3.062, 22.961], [1.98, 8.314, 21.86], [4.644, 3.062, 22.963], [6.115, 10.062, 21.571], [6.218, 8.472, 18.184], [4.627, 8.082, 19.274], [8.644, 6.561, 21.375], [8.94, 10.107, 19.202], [8.594, 1.315, 23.333], [9.892, 6.561, 22.961], [9.893, 10.061, 22.962], [7.229, 1.312, 21.857], [3.204, 4.305, 15.618], [5.213, 10.383, 18.52], [3.518, 3.224, 19.251], [5.261, 4.365, 16.158], [8.644, 10.061, 21.376], [3.346, 8.315, 23.336], [6.301, 1.253, 17.416], [2.165, 8.361, 19.753], [3.345, 4.819, 23.337], [1.979, 4.815, 21.861], [3.274, 6.629, 19.304], [3.477, 3.2, 14.074], [0.536, 4.812, 23.383], [3.345, 1.315, 23.336], [8.595, 4.814, 23.334], [0.867, 6.564, 21.572], [1.278, 4.821, 15.712], [8.645, 3.062, 21.375], [5.788, 8.311, 23.381], [2.494, 9.757, 17.342], [6.117, 3.062, 21.572], [4.595, 5.073, 19.038], [4.643, 10.061, 22.962], [0.995, 4.979, 17.653], [6.893, 6.524, 17.775], [5.788, 1.312, 23.384], [7.812, 4.205, 14.871], [0.866, 3.062, 21.574], [0.866, 10.064, 21.573], [7.23, 4.812, 21.858], [7.441, 1.237, 19.632], [1.979, 1.313, 21.861], [6.252, 4.603, 17.964], [7.605, 10.031, 17.532], [7.229, 8.313, 21.858], [3.415, 9.926, 19.195], [2.068, 4.859, 19.667], [5.177, 2.646, 18.431], [3.394, 10.063, 21.377], [4.643, 6.561, 22.961], [6.115, 6.562, 21.57], [3.395, 6.565, 21.377], [7.534, 4.607, 19.678], [10.097, 8.226, 15.576], [0.537, 8.312, 23.385], [10.098, 8.441, 19.068], [2.599, 1.335, 19.526], [8.696, 2.849, 19.278], [5.252, 8.374, 16.435], [10.013, 1.266, 19.436], [0.537, 1.311, 23.385], [2.604, 3.438, 17.465], [5.788, 4.811, 23.383], [7.506, 8.491, 19.744], [10.24, 3.58, 18.204], [6.096, 0.483, 13.699], [7.649, 2.422, 13.064], [2.812, 5.185, 10.177], [7.533, 2.993, 17.59], [10.188, 10.21, 17.284], [0.473, 8.38, 13.772], [1.698, 1.1, 15.426], [8.723, 6.602, 19.185], [1.006, 1.504, 17.724], [3.568, 7.383, 13.473], [8.902, 10.05, 15.728], [6.758, 6.828, 14.803], [5.87, 5.194, 14.352], [3.884, 5.952, 14.752], [9.135, 6.069, 15.291], [7.648, 1.435, 15.452], [2.196, 6.751, 17.626], [10.114, 6.394, 17.421]]}, "run_times": ["melt and quench of 2 cells with the learned potential PET-MAD, 64 runs (162 atoms): 2,606 to 8,072 s each on 4 vCPUs (AMD EPYC, Intel Xeon).", "r²SCAN relaxation, 128 runs (162 atoms): 84 to 991 s each on 16 vCPUs (AMD EPYC, Intel Xeon).", "HSE06 single point, 4 runs (162 atoms): 425 to 813 s each on 16 vCPUs (AMD EPYC, Intel Xeon)."]}